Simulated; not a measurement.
{"formula": "KEuSiS4", "space_group": "P2_1", "property": "lattice thermal conductivity", "of": {"temperature_K": 300}, "method": {"name": "the phonons' Boltzmann equation with three-phonon, four-phonon and isotope scattering but none by electrons or spins, and wave-like tunnelling between branches, on forces from r²SCAN", "program": "The DFT code, phono3py 4.13 and FourPhonon 1.3, with our own scripts for the force constants", "known_error": "In our test of r²SCAN near 300 K on 44 crystals that are bonded in three dimensions, it lay typically 13% above single crystals' measured values and 50% above polycrystals', and one in ten was off by a factor of 2. None of those was a metal or a magnet, or held hydrogen."}, "notes": ["The conductivity is a mean over directions, for the perfect lattice as it is at 0 K, whether or not that survives to this temperature.", "The force constants were fitted to the forces in 142 randomly displaced supercells, without the long-range forces of Born charges, which need a gap.", "The forces are those of the ferromagnetic state that was calculated, at 0 K. Heat that the spins carry is left out, and so is their scattering of phonons. That scattering would lower the lattice's part, above all where the spins are disordered.", "In r²SCAN the crystal has no gap, or one of under 0.1 eV. Heat that electrons carry, which is most of a good metal's, is left out, and so is their scattering of phonons. In our test, InAs, InSb and black phosphorus, whose calculated gaps are under 0.1 eV, came within 13% of their measured conductivities. Cu, TiC and θ-TaN came within 15% of the lattice's part in published calculations that have that scattering, but W was 4 times as high. Al was about 2 to 3.5 times as high as published even without it. TiN, HfN, TaC and NbC, which were checked for their high values, were 4 to 9 times as high as published lattice parts.", "The strongest bonds set the cubic forces' share, which says little of a loosely held atom.", "The carriers' medians are weighted by the heat that each mode carries, and that of the free path needn't be the product of the other two. These medians follow whichever modes still carry the heat, so more scattering can raise them.", "The carriers' speed along a direction is only its part that way, and the figures that name no direction are of the mean.", "Branches are counted from the lowest at each wavevector.", "The phonons' mesh has 567 wavevectors, and a listed mode's share of the heat is that of all its equivalent wavevectors together. The modes nearest Γ also stand for the longer waves that the mesh misses, so their shares, and those of the lowest frequencies, depend on the mesh.", "Tunnelling between branches is in the conductivity, and is left out of the shares of the heat and of the medians.", "An element's sites are numbered in the order in which the structure lists them.", "The heat capacity and the diffusivity too are the vibrations' alone.", "The supercells' electrons are smeared by 0.2 eV, which weakens any anomaly that comes from the Fermi surface.", "Wavevectors q are in the reciprocal axes of the conventional cell.", "The remaining notes are on the crystal's structure and ground state.", "r²SCAN puts Eu's filled 4f levels too high, which narrows the gap of a compound of divalent Eu or closes it, and its volume can be 5% too small. It also binds trivalent Eu too weakly, by about 0.6 eV for each Eu atom beyond its usual error, in our test against measurement.", "Beside the open 4f shell of trivalent Ce, Eu or Yb, the gap in r²SCAN usually opens at the 4f levels, and was 4 to 8 times too narrow in our tests on five oxides.", "r²SCAN can choose the wrong magnetic order, or give one to a crystal that really has none."], "caution": "The crystal's structure or ground state is in some doubt; see the notes after the results.", "values": {"conductivity_W_per_m_K": 0.74, "conductivity_by_axis_W_per_m_K": {"a": 1.0, "b": 0.79, "c": 0.46}, "principal_conductivities_W_per_m_K": [0.39, 0.79, 1.0], "isotopically_pure_conductivity_W_per_m_K": 0.74, "conductivity_in_100_nm_grains_W_per_m_K": 0.59, "conductivity_by_axis_within_one_100_nm_grain_W_per_m_K": {"a": 0.81, "b": 0.64, "c": 0.37}, "frequency_below_which_heat_is_carried_in_100_nm_grains_cm-1": {"50%": 33, "90%": 71}, "percent_of_heat_by_the_lowest_three_branches_in_100_nm_grains": 87, "lattice_thermal_diffusivity_mm2_per_s": 0.51, "isochoric_heat_capacity_MJ_per_m3_K": 1.43, "heat_carriers": {"median_free_path_nm": 17, "median_speed_km_per_s": 2.0, "median_lifetime_ps": 7.7, "percent_of_heat_capacity_that_carries_half_the_heat": 0.56}, "heat_carriers_along_the_best_direction": {"median_speed_km_per_s": 1.7, "median_lifetime_ps": 6.5, "percent_of_heat_capacity_that_carries_half_the_heat": 0.36}, "heat_carriers_along_the_worst_direction": {"median_speed_km_per_s": 1.2, "median_lifetime_ps": 14, "percent_of_heat_capacity_that_carries_half_the_heat": 0.18}, "frequency_below_which_heat_is_carried_cm-1": {"50%": 29, "90%": 59}, "percent_of_heat_by_frequency_cm-1": {"0 to 20": 24, "20 to 30": 27, "30 to 40": 19, "40 to 50": 15, "50 to 60": 6, "60 to 70": 2, "70 to 80": 2, "80 to 90": 1, "over 90": 5}, "percent_of_heat_by_branch": {"1": 27, "2": 31, "3": 31, "4": 2, "5": 1, "6": 0, "7 to 42": 7}, "modes_that_carry_the_most_heat": [{"branch": 3, "at": "q = (1/9, 0, 0)", "equivalent_wavevectors": 2, "frequency_cm-1": 23, "speed_km_per_s": 4.1, "lifetime_ps": 29, "percent_of_heat": 5.7}, {"branch": 3, "at": "q = (1/9, 1/9, 0)", "equivalent_wavevectors": 4, "frequency_cm-1": 30, "speed_km_per_s": 3.7, "lifetime_ps": 14, "percent_of_heat": 3.6}, {"branch": 2, "at": "q = (0, 1/9, 0)", "equivalent_wavevectors": 2, "frequency_cm-1": 12, "speed_km_per_s": 2.2, "lifetime_ps": 56, "percent_of_heat": 3.1}, {"branch": 3, "at": "q = (0, 1/9, 0)", "equivalent_wavevectors": 2, "frequency_cm-1": 20, "speed_km_per_s": 3.5, "lifetime_ps": 16, "percent_of_heat": 2.1}, {"branch": 2, "at": "q = (1/9, 1/9, 0)", "equivalent_wavevectors": 4, "frequency_cm-1": 19, "speed_km_per_s": 2.3, "lifetime_ps": 19, "percent_of_heat": 2.0}, {"branch": 3, "at": "q = (0, 0, 1/7)", "equivalent_wavevectors": 2, "frequency_cm-1": 19, "speed_km_per_s": 3.1, "lifetime_ps": 17, "percent_of_heat": 1.8}, {"branch": 1, "at": "q = (1/9, 0, 0)", "equivalent_wavevectors": 2, "frequency_cm-1": 12, "speed_km_per_s": 2.2, "lifetime_ps": 30, "percent_of_heat": 1.7}, {"branch": 3, "at": "q = (1/9, 1/9, −1/7)", "equivalent_wavevectors": 4, "frequency_cm-1": 33, "speed_km_per_s": 3.6, "lifetime_ps": 6.5, "percent_of_heat": 1.6}], "heat_capacity_weighted_anharmonic_linewidth_percent_of_frequency": 3.7, "cubic_forces_at_classical_thermal_displacements_percent_of_harmonic": 20, "four_phonon_percent_of_heat_carrying_phonons_scattering": 11, "tunnelling_percent_of_conductivity": 12}, "structure": {"cell": {"a": 6.569, "b": 6.721, "c": 8.583, "beta": 107.27}, "sites": [["K", "2a", 0.2308, 0, 0.4341], ["Eu", "2a", 0.2665, 0.0304, 0.9449], ["Si", "2a", 0.2822, 0.482, 0.1807], ["S", "2a", 0.0856, 0.4328, 0.9378], ["S", "2a", 0.0894, 0.4787, 0.3373], ["S", "2a", 0.4833, 0.7539, 0.772], ["S", "2a", 0.4654, 0.7469, 0.2064]], "relaxed_in": "r²SCAN", "starting_structure": "a measured one from the Crystallography Open Database"}, "ground_state": {"method": "r²SCAN", "program": "dft", "energy_above_hull_meV_per_atom": 0, "magnetic_order": "ferromagnetic", "kind_of_order_is_decided_in_this_method": false}, "notes_on_the_results": {"notes": ["The direction of the lowest principal value lies 2° from the normal to a and b.", "The conductivity would be 12% higher without four-phonon scattering, and unchanged in the relaxation-time approximation.", "Our own correction for the longest sound waves, which phono3py's mesh samples poorly, gives 14% of the conductivity.", "The grains' walls are taken to scatter every phonon. The conductivity in grains includes 0.09 W/(m K) of tunnelling, which was calculated again with the walls' scattering added to the modes' widths. The values by axis within one grain include tunnelling.", "Tunnelling isn't calculated again for the mean values without four-phonon scattering and with one isotope of each element, but is held at 0.09 W/(m K).", "By the fitted force constants, the lowest optical mode at Γ is 67 cm⁻¹, with 78% of its kinetic energy on K and 15% on Eu; and the lowest mode of the waves that double the cell, at q = (0, 0, 1/2), is 23 cm⁻¹, moving the atoms mostly along b, with 52% of its kinetic energy on Eu and 37% on S (11% on S1). Under 40 cm⁻¹ the fit can be off by tens of cm⁻¹, and can hide a weak instability. A mode can be low because its atoms are heavy, so these shares needn't show which atom is held most loosely.", "A separate calculation of its harmonic spectrum, by frozen waves, found no imaginary mode at its own wavevectors.", "The remaining notes are on the crystal's structure and ground state.", "Its Eu has a moment of about 6 μB, which marks it as trivalent, or nearly so. The real trivalent ion has no moment in its ground state, since its orbital moment, which is left out here, cancels its spin. r²SCAN also puts its one empty majority-spin 4f level at or just above the Fermi level, which closes any real gap or makes it far too narrow.", "The magnetic order is undecided, since the lowest states are too close to rank with confidence."]}, "run_times": {"this_property": ["Drawing of randomly displaced supercells: 2 s on 4 vCPUs (AMD EPYC).", "r²SCAN single point, 146 runs (spin-polarised): from 22 s (42 atoms, 18 k-points) to 3.0 min (70 atoms, 40 k-points) on 16 vCPUs (AMD EPYC), summing to 2.5 h.", "phono3py and FourPhonon, phonon Boltzmann transport with three-phonon scattering and randomly sampled four-phonon processes, after a fit of force constants to given forces (14 atoms, 567 three-phonon q-points): 7.4 min on 16 vCPUs (AMD EPYC).", "Together these used 42 vCPU-hours."]}}